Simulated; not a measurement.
{"formula": "Mo4Zn5", "space_group": "I4/mmm", "property": "optical response and colour of a metal", "method": {"name": "r²SCAN", "program": "dft", "known_error": "In our tests on 21 metals, its reflectance near 633 nm missed the measured one by 4 percentage points in the median, but by 19 to 28 in copper, TiN and AuAl₂, and in an earlier test by 38 in VN."}, "notes": ["The spectrum is that of independent particles, without local fields or spin–orbit coupling. The free electrons' damping isn't calculated, but taken as 0.1 eV. The transitions between bands are smeared by 0.1 eV, and their lifetimes, which would smooth peaks and dips, are left out.", "A reflectance is a flat surface's at normal incidence, and the colour is that of its mirror reflection in daylight. They and ε are means over polarisations. The film is free-standing and has that mean ε, and the sunlight is AM1.5G. The sphere is far smaller than the wavelength, and a value for a range is a mean over photon energy. The dip is the lowest clear local minimum from 390 to 750 nm, and its place is only rough.", "The lowest plasmon is taken as the first energy at which ε₁ rises through zero with an ε₂ under 2, or under 5 if that zero is sharp. The strongest peak of energy loss can lie far higher. Over 8 eV ε₁ often grazes zero, so the plasmon can be many eV wide, and another zero could have counted. Its energy hasn't been tested against measurement."], "structure": {"cell": {"a": 8.916, "c": 3.313}, "sites": [["Mo", "8i", 0.3317, 0, 0], ["Zn", "2a", 0, 0, 0], ["Zn", "8h", 0.3309, 0.3309, 0]], "relaxed_in": "r²SCAN", "starting_structure": "a calculated one from the Open Quantum Materials Database"}, "values": {"unscreened_plasma_energy_of_free_electrons_eV": 3.52, "least_unscreened_plasma_energy_over_polarisations_eV": 2.92, "polarisation_of_plasmon_and_onset": "along c", "lowest_plasmon_eV": 16.83, "interband_onset_eV": null, "reflectance_percent": {"450 nm": 53, "550 nm": 52, "633 nm": 53, "650 nm": 54}, "permittivity_at_633_nm": {"ε1": 6.6, "ε2": 23}, "dip_in_reflectance": {"wavelength_nm": 510, "reflectance_percent": 52}, "interband_ε2": {"0.5 eV": 44, "0.75 eV": 36, "1 eV": 34, "1.25 eV": 32, "1.5 eV": 32, "2 eV": 23, "3 eV": 26, "5 eV": 12}, "colour_CIELAB": {"L*": 77, "a*": 2, "b*": -2, "C*": 2}, "sunlight_absorbed_by_an_opaque_piece_percent": 43, "daylight_through_a_10_nm_film_percent": 19, "width_of_hyperbolic_range_eV": 0.0, "absorption_of_a_small_sphere_in_water_um2_per_um3": {"400 to 700 nm": 9.6, "700 to 1350 nm": 3.5}, "mean_interband_ε2_from_800_to_2500_nm": 35}, "ground_state": {"method": "r²SCAN", "program": "dft", "energy_above_hull_meV_per_atom": 99, "magnetic_order": "none"}, "notes_on_the_results": {"notes": ["The free electrons' plasma energy is 3.52 eV (2.9 across c and 4.5 along c). The plasmon is given for light polarised along c, where the crystal conducts best. That polarisation's ε₁ first rises through zero at 2.01 eV, but with an ε₂ of 17 that is too damped to count as a plasmon. The lowest zero that is sharp, or has little loss, is the plasmon at 16.83 eV.", "For light polarised along c, the ε₂ of the transitions between bands is already over 1 at 0.3 eV, the lowest energy that is looked at, so no onset is given. A clear window, in which it stays under 1 just above the plasmon, is looked for only where the plasmon lies under 5 eV.", "At 633 nm, by axis, ε is 10 + 26i across c and −0.92 + 18i along c.", "The absorption of a small sphere of it in water has no strong, clear peak between 0.5 and 5 eV, but rises to 42 μm² per μm³ by 5 eV. The sphere's plasmon needs ε₁ near −3.5 and a small ε₂.", "From 0.42 eV to 2.00 eV, ε₁ is negative for one polarisation and positive for another, and that is the widest of several such stretches. But to count as hyperbolic it has to be larger in size than ε₂ in both, and no such range is 0.05 eV wide. Within that stretch it comes nearest at 0.60 eV, where ε is 16 + 34i across c and −31 + 65i along c."]}, "run_times": {"this_property": ["r²SCAN single point with independent-particle optics (9 atoms, 648 k-points, 121 bands, k·p interpolation between the k-points): 1.9 min on 4 vCPUs (Intel Xeon)."]}}